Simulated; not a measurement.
{"formula": "PbI2", "space_group": "P3m1", "property": "one free layer's structure and bands, and the energy to peel it off the crystal", "method": {"name": "r²SCAN+rVV10, with HSE06 for the gap that is marked so", "program": "dft", "known_error": "In our tests its exfoliation energies lay within the wide scatter of measurements for three crystals and 35% under the one measurement for a fourth, the gaps of 11 monolayers were on average a fifth narrower than tunnelling spectra give on a substrate (which itself narrows them), and the ionisation energies of three dichalcogenides were within 0.15 eV of the usual values on a substrate, so that with the narrow gaps their affinities came out 0.4 to 0.6 eV too large, while wide-gap BN's ionisation energy was 1.5 eV too small. Those tests were all without HSE06."}, "notes": ["The layer's other figures leave out spin–orbit coupling.", "The shortest contact between the crystal's layers is I–I.", "The layer was relaxed with about 14 Å of vacuum between its images, keeping its symmetry, and wasn't tested for distortions or unstable vibrations. Its cell is converged to about 0.3% by its stress, with any steps made between relaxations in fixed cells.", "The space group and the ground state are the bulk crystal's, as are the sizes of the errors in the later notes, though their warnings about the method hold for the layer too.", "The remaining notes are on the crystal's structure and ground state.", "Without spin–orbit coupling, the gap in r²SCAN+rVV10 of a halide of Tl or Pb is typically about 10% too narrow.", "With spin–orbit coupling a gap in r²SCAN+rVV10 is usually too narrow, so it needn't be nearer the real one than the gap without."], "caution": "Some of these results are doubtful; see the notes after them.", "structure": {"free_layer": {"layer_group_in_its_standard_setting": "p-3m1", "cell": {"a": 4.56, "b": 4.56, "gamma": 120.0}, "columns": ["element", "x", "y", "height_Å"], "atoms": [["Pb", 0.0, 0.0, 0.0], ["I", 0.6667, 0.3333, -1.887], ["I", 0.3333, 0.6667, 1.887]], "relaxed_in": "r²SCAN+rVV10"}, "bulk_crystal": {"cell": {"a": 4.56, "c": 21.182}, "sites": [["Pb", "1a", 0, 0, 0], ["Pb", "1a", 0, 0, 0.3329], ["Pb", "1b", "1/3", "2/3", 0.6665], ["I", "1a", 0, 0, 0.5776], ["I", "1b", "1/3", "2/3", 0.244], ["I", "1b", "1/3", "2/3", 0.9112], ["I", "1c", "2/3", "1/3", 0.0888], ["I", "1c", "2/3", "1/3", 0.4217], ["I", "1c", "2/3", "1/3", 0.7553]], "relaxed_in": "r²SCAN+rVV10", "starting_structure": "a measured one from the Crystallography Open Database"}}, "values": {"exfoliation_energy_meV_per_Å2": 11.4, "exfoliation_energy_meV_per_atom": 68, "layer_band_gap_eV": 2.95, "layer_gap_is_direct": false, "layer_least_direct_gap_eV": 3.3, "layer_valence_top_at": "a point 0.3 of the way from Γ to K", "layer_conduction_bottom_at": "Γ", "layer_band_gap_hse06_eV": 3.3, "layer_band_gap_with_spin_orbit_eV": 2.12, "layer_ionisation_energy_eV": 6.62, "layer_electron_affinity_eV": 3.67, "layer_magnetic_order": "none", "layer_thickness_between_outermost_nuclei_Å": 3.77, "layer_strain_when_freed_percent": 0.0, "layer_spacing_in_the_crystal_Å": 7.06, "shortest_contact_between_layers_Å": 4.21}, "ground_state": {"method": "r²SCAN+rVV10", "program": "dft", "energy_above_hull_meV_per_atom": 0, "magnetic_order": "none"}, "notes_on_the_results": {"notes": ["Where the edges lie is less sure than the gap, since other valleys may come close.", "In HSE06, by the DFT code, at the same positions and without spin–orbit coupling, the layer's gap is 3.30 eV, indirect by 0.35 eV. The crystal's gap in HSE06 is 2.94 eV.", "In the DFT code's r²SCAN+rVV10, the layer's gap is 2.12 eV with spin–orbit coupling and 2.95 eV without."]}, "run_times": {"this_property": ["r²SCAN+rVV10 single point, 10 runs: from 5 s (3 atoms, 25 k-points, cell with vacuum) to 21 s (9 atoms, 50 k-points) on 4 vCPUs (AMD EPYC), summing to 1.8 min.", "r²SCAN+rVV10 relaxation in a fixed cell, 6 runs (3 atoms, 25 k-points, cell with vacuum): from 7 s (3 steps) to 9 s (4 steps) on 4 vCPUs (AMD EPYC), summing to 48 s.", "r²SCAN+rVV10 single point with band energies, 10 runs (3 atoms, 25 k-points, cell with vacuum): from 5 s (bands at 12 k-points) to 9 s (bands at 39 k-points) on 4 vCPUs (AMD EPYC), summing to 75 s.", "HSE06 single point with band energies, 2 runs (36 k-points, bands at 3 k-points): 11 s (3 atoms, cell with vacuum) and 39 s (9 atoms) on 16 vCPUs (AMD EPYC).", "r²SCAN+rVV10+SOC single point with band energies (3 atoms, 36 k-points, bands at 10 k-points, cell with vacuum): 10 s on 4 vCPUs (AMD EPYC).", "r²SCAN+rVV10+SOC single point with band energies (3 atoms, 36 k-points, with a search for the band edges over many further k-points, cell with vacuum): 6 s on 16 vCPUs (AMD EPYC).", "Together these used 31 vCPU-minutes."]}}